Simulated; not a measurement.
{"formula": "YIr4Ge6", "space_group": "I-42m", "property": "electric field gradients and quadrupole couplings", "method": {"name": "r²SCAN", "program": "dft", "known_error": "These runs use's own PAW data, which differ from the ground state's."}, "notes": ["The gradients are for atoms at rest. Vzz is the tensor's principal value of largest size. A coupling is the size of eQVzz/h, for the isotope's tabulated quadrupole moment Q (Stone, IAEA, INDC(NDS)-0833, 2021). A site's number counts its element's sites in the structure's order.", "Spin–orbit coupling is left out, which can move the gradients at and beside Ir. In our tests it moved some heavy elements' by next to nothing, and Bi's in Bi₂Se₃ by over half."], "caution": "Some of these results are doubtful; see the notes after them.", "structure": {"cell": {"a": 6.606, "c": 8.952}, "sites": [["Y", "2a", 0, 0, 0], ["Ir", "8i", 0.1868, 0.1868, 0.4152], ["Ge", "4c", 0, 0.5, 0], ["Ge", "8i", 0.1648, 0.1648, 0.6968]], "relaxed_in": "r²SCAN", "starting_structure": "a calculated one from the Alexandria database"}, "values": {"sites": {"Y": {"Vzz_1e21_V_per_m2": 12.4, "asymmetry": 0.0}, "Ir": {"Vzz_1e21_V_per_m2": -8.46, "asymmetry": 1.0, "isotope": "191Ir", "quadrupole_coupling_size_MHz": 167, "highest_NQR_line_MHz": 96.3}, "Ge1": {"Vzz_1e21_V_per_m2": 20.0, "asymmetry": 0.13, "isotope": "73Ge", "quadrupole_coupling_size_MHz": 94.9, "highest_NQR_line_MHz": 15.8}, "Ge2": {"Vzz_1e21_V_per_m2": -13.9, "asymmetry": 0.1, "isotope": "73Ge", "quadrupole_coupling_size_MHz": 65.9, "highest_NQR_line_MHz": 11.0}}}, "ground_state": {"method": "r²SCAN", "program": "dft", "energy_above_hull_meV_per_atom": 16, "magnetic_order": "none"}, "notes_on_the_results": {"notes": ["By Löwdin's projections in the DFT code, Ir's d orbitals hold 8.07 electrons, and dxy + dx²−y² − (dxz + dyz)/2 − dz² is −0.15, with z along the axis of Vzz. These counts move charge from anions to cations, so they compare only between sites with like neighbours, and to about 0.03 electron. A positive imbalance makes Vzz more positive, but uneven p orbitals, which aren't counted, often outweigh it.", "The gradient at Ir is less sure than the known error says.", "At Y, Ge1 and Ge2, a coarser mesh of k-points may change the gradient by up to a quarter, or by 0.04 × 10²¹ V/m² where it is small.", "Where the asymmetry is near 1, Vzz's sign and axis say little."]}, "run_times": {"this_property": ["r²SCAN single point with electric field gradients (11 atoms, 10×10×10 k-mesh): 2.0 min on 4 vCPUs (Intel Xeon).", "r²SCAN single point with electric field gradients on a coarser k-mesh as a check (11 atoms, 8×8×8 k-mesh): 50 s on 4 vCPUs (Intel Xeon).", "r²SCAN single point (11 atoms, 8×8×8 k-mesh): 40 s on 4 vCPUs (AMD EPYC).", "Together these used 14 vCPU-minutes."]}}